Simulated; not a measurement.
{"formula": "La8Co2N", "space_group": "C2/m", "property": "magnetic moments under pressure", "method": {"name": "r²SCAN, from cells of slightly less and more volume with the shape and atoms relaxed, at 0 K", "program": "dft", "known_error": "In our tests of r²SCAN on three strongly magnetic metals, the net moment's fall with pressure was within 12% of the measured one in two of them, but three times too small in YFe₂, and in 29 crystals whose d ln m/d ln V was 1 or more, another meta-GGA found no magnetic order in half, and typically differed by a factor of two in the rest."}, "caution": "The crystal's structure or ground state is in some doubt; see the notes after the results.", "values": {"log_moment_slope_with_log_volume": 2.3, "hydrostatic_bulk_modulus_GPa": 22.8}, "structure": {"cell": {"a": 19.418, "b": 3.744, "c": 8.945, "beta": 91.98}, "sites": [["La", "4i", 0.1028, 0, 0.544], ["La", "4i", 0.1346, 0, 0.9557], ["La", "4i", 0.2723, 0, 0.6732], ["La", "4i", 0.484, 0, 0.8084], ["Co", "4i", 0.3433, 0, 0.2864], ["N", "2a", 0, 0, 0]], "relaxed_in": "r²SCAN", "starting_structure": "a calculated one from the Alexandria database"}, "ground_state": {"method": "r²SCAN", "program": "dft", "energy_above_hull_meV_per_atom": 78, "magnetic_order": "ferromagnetic"}, "notes_on_the_results": {"notes": ["With 2% less and more volume (steps of 0.02 in ln V), and the shape and atoms relaxed, in the same magnetic order, the pressure changes by +0.45 and −0.46 GPa, which is a bulk modulus of 22.8 GPa. Each 1% of volume changes a by 0.48%, b by 0.18% and c by 0.32%, and the angles too.", "The integral of the spin density's size, which is 0.34 μB per atom, changes by −5.20% when squeezed and by +3.99% when stretched, so d ln m/d ln V is 2.30. The net moment changes by −0.093 and +0.046 μB per formula unit.", "The remaining notes are on the crystal's structure and ground state.", "DFT often gives a metal weak moments that the real one lacks, so this one's may not be real."]}, "run_times": {"this_property": ["r²SCAN relaxation in a fixed cell, 9 runs (11 atoms, 320 k-points, spin-polarised): from 3.7 min (4 steps) to 7.6 min (5 steps) on 16 vCPUs (Intel Xeon), summing to 49 min."]}}